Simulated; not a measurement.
{"formula": "SnS2", "space_group": "P6_3mc", "property": "relaxed structure and formation energy", "method": {"name": "r²SCAN+rVV10", "program": "dft", "known_error": "On layered crystals in our tests, it missed measured formation enthalpies by 0.08 eV per atom and volumes by 1.9% on average. Its competing phases and elements may have used one too. Put on one zero, their energies agreed within 0.13 meV per atom in nine of ten, but about one magnetic run in fifty ended in another state."}, "notes": ["A learned potential took the relaxation's first steps, and DFT finished it. No distortion of lower symmetry was looked for, except any that an order of spins or orbitals brings, so the crystal may be unstable against one.", "The values with spin–orbit coupling rest on a further run, with no atom moved. All the others leave it out.", "The hull is built from a list of measured and predicted phases of these elements, in the same method. Most of those were relaxed by a learned potential and then loosely by DFT, which in a few left the potential's cell as it was.", "A label such as S1 counts that element's sites, in the structure's order.", "The formation energy is relative to grey Sn and orthorhombic S₈.", "The gap in r²SCAN+rVV10 is typically 20 to 30% too narrow, by our tests."], "structure": {"cell": {"a": 3.661, "c": 11.943}, "sites": [["Sn", "2b", "1/3", "2/3", 0], ["S", "2a", 0, 0, 0.1227], ["S", "2b", "1/3", "2/3", 0.3774]], "relaxed_in": "r²SCAN+rVV10", "before_relaxation": {"source": "a calculated one from the Materials Project", "space_group": "P6_3mc", "cell": {"a": 3.676, "c": 12.339}, "sites": [["Sn", "2b", "1/3", "2/3", 0], ["S", "2a", 0, 0, 0.1184], ["S", "2b", "1/3", "2/3", 0.3816]]}}, "values": {"formation_energy_eV_per_atom": -0.522, "energy_above_hull_meV_per_atom": 0, "cohesive_energy_eV_per_atom": 3.73, "band_gap_eV": 1.56, "gap_is_direct": false, "least_direct_gap_eV": 1.85, "density_g_per_cm3": 4.38, "volume_Å3_per_atom": 23.1, "magnetic_order": "none", "formation_energy_with_spin_orbit_eV_per_atom": -0.516, "band_gap_with_spin_orbit_eV": 1.56, "least_direct_gap_with_spin_orbit_eV": 1.85, "dimensions_of_bonding": 2, "is_polar": true, "nearest_neighbours_Å": {"Sn–S": 2.57}, "neighbours": {"Sn": "6 S at 2.57 Å [SnS₆ octahedron]", "S1": "3 Sn at 2.57 Å", "S2": "3 Sn at 2.57 Å"}, "shortest_distances_of_other_pairs_Å": {"Sn–Sn": 3.66}, "lowest_mixture_of_other_formulas": [{"formula": "Sn2S3", "space_group": "Pnma", "share_of_atoms": 0.833, "formation_energy_eV_per_atom": -0.523, "structure_is_from": "the Materials Project"}, {"formula": "S", "share_of_atoms": 0.167}], "energy_above_that_mixture_meV_per_atom": -86}, "measured": ["Measured: band gap 2.22 eV (4-layer polytype, optical absorption).", "Measured on SnS2 (P-3m1): cohesive energy 3.49 eV per atom (heats of formation).", "Measured on SnS2 (α): density 4.5 g/cm³.", "Measured on SnS2 (berndtite, P-3m1): density 4.5 g/cm³ (synthetic).", "Measured on SnS2 (hexagonal, P-3m1): density 4.5 g/cm³.", "Measured on SnS2 (hexagonal, P-3m1): formation enthalpy -153.6 kJ/mol (298.15 K).", "Measured on SnS2 (P-3m1): formation enthalpy -167 kJ/mol (298 K).", "Measured on SnS2 (P-3m1): smallest direct gap 2.88 eV (optical measurement).", "Measured on SnS2 (CdI2 type (C6), P-3m1): smallest direct gap 2.88 eV (direct transition, optical absorption)."], "notes_on_the_results": {"notes": ["Through its 6 S, Sn shares edges with 6 Sn.", "The strongest bonds, judged by their lengths, form layers, and the shortest contact between those is S–S at 3.70 Å.", "Another structure of this formula, a measured one (COD 7038079) in space group P-3m1, is level with the crystal, and has nearly the same volume.", "The relaxed crystal is itself among the listed phases, one from the Materials Project, and the Materials Project or the COD lists a sample in its space group.", "No moments survive from a start with parallel spins.", "The band gap is indirect, from a point near k = (0.11, 0.11, 0) to M. The least direct gap lies at M. Here k is in the reciprocal axes of the conventional cell."]}, "run_times": {"relaxation_and_ground_state": ["r²SCAN+rVV10 single point, 2 runs (6 atoms): 3 s (54 k-points) and 5 s (72 k-points, spin-polarised) on 4 vCPUs (Intel Xeon).", "r²SCAN+rVV10 relaxation, 2 runs (6 atoms): 8 s (72 k-points, 7 steps) and 9 s (400 k-points, 4 steps) on 4 vCPUs (Intel Xeon).", "r²SCAN+rVV10 single point with band energies, 3 runs (6 atoms, 98 k-points): from 4 s (bands at 8 k-points) to 18 s (bands at 64 k-points) on 4 vCPUs (Intel Xeon), summing to 27 s.", "r²SCAN+rVV10+SOC single point with band energies (6 atoms, 54 k-points, bands at 11 k-points): 7 s on 4 vCPUs (Intel Xeon).", "Together these used 3.9 vCPU-minutes."]}}